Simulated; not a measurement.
{"formula": "CrPHS", "space_group": "R3m", "property": "relaxed structure and formation energy", "method": {"name": "r²SCAN+rVV10", "program": "dft", "known_error": "On layered crystals in our tests, it missed measured formation enthalpies by 0.08 eV per atom and volumes by 1.9% on average. Its competing phases and elements may have used any of our builds. Put on one zero, their energies agreed within 0.13 meV per atom in nine of ten, but about one magnetic run in fifty ended in another state."}, "notes": ["A learned potential took the relaxation's first steps, and DFT finished it. No distortion of lower symmetry was looked for, except any that an order of spins or orbitals brings, so the crystal may be unstable against one.", "The hull is built from a list of measured and predicted phases of these elements, in the same method. Most of those were relaxed by a learned potential and then loosely by DFT, which in a few left the potential's cell as it was.", "In our tests the cohesive energies of 22 transition metals missed by 0.4 eV per atom on average, and a compound carries its elements' errors in proportion.", "The formation energy leaves out zero-point energy, which matters with so much hydrogen.", "Our list of phases has no other structure of this formula, so none was compared."], "caution": "Some of these results are doubtful; see the notes after them.", "values": {"formation_energy_eV_per_atom": -0.36, "energy_above_hull_meV_per_atom": 207, "cohesive_energy_eV_per_atom": 3.54, "band_gap_eV": 0.79, "gap_is_direct": false, "least_direct_gap_eV": 0.82, "density_g_per_cm3": 3.56, "volume_Å3_per_atom": 13.52, "magnetic_order": "none", "dimensions_of_bonding": 2, "is_polar": true, "nearest_neighbours_Å": {"P–H": 1.42, "Cr–P": 2.26, "Cr–S": 2.29}, "neighbours": {"Cr": "3 P at 2.26 Å and 3 S at 2.29 Å [CrP₃S₃ trigonal prism]", "P": "1 H at 1.42 Å and 3 Cr at 2.26 Å", "H": "1 P at 1.42 Å", "S": "3 Cr at 2.29 Å"}, "shortest_distances_of_other_pairs_Å": {"Cr–Cr": 3.11}, "lowest_mixture_of_other_formulas": [{"formula": "Cr2S3", "space_group": "R-3", "share_of_atoms": 0.417, "formation_energy_eV_per_atom": -1.059, "structure_is_from": "the Materials Project"}, {"formula": "CrP4", "space_group": "C2/c", "share_of_atoms": 0.278, "formation_energy_eV_per_atom": -0.332, "structure_is_from": "the Materials Project"}, {"formula": "H2", "space_group": "I4/mmm", "share_of_atoms": 0.25, "formation_energy_eV_per_atom": -0.004, "structure_is_from": "the Materials Project"}, {"formula": "CrP", "space_group": "Pnma", "share_of_atoms": 0.056, "formation_energy_eV_per_atom": -0.585, "structure_is_from": "the Materials Project"}], "energy_above_that_mixture_meV_per_atom": 207}, "structure": {"cell": {"a": 3.109, "c": 19.382}, "sites": [["Cr", "3a", 0, 0, 0], ["P", "3a", 0, 0, 0.4042], ["H", "3a", 0, 0, 0.4774], ["S", "3a", 0, 0, 0.26]], "relaxed_in": "r²SCAN+rVV10", "before_relaxation": {"source": "a calculated one from the Alexandria database", "space_group": "Cm", "cell": {"a": 5.4, "b": 3.12, "c": 7.042, "beta": 105.58}, "sites": [["Cr", "2a", 0, 0, 0], ["P", "2a", 0.405, 0, 0.2045], ["H", "2a", 0.4792, 0, 0.4148], ["S", "2a", 0.2594, 0, 0.7887]]}}, "notes_on_the_results": {"notes": ["The crystal's relaxation began in space group Cm with 4 atoms in the primitive cell, and ended within 0.03 Å of the higher symmetry of space group R3m.", "Through its 3 S, Cr shares corners with 6 Cr (Cr–S–Cr 86°). That count leaves out P.", "The strongest bonds, judged by their lengths, form layers, and the shortest contact between those is H–S at 2.88 Å.", "The formation energy is relative to antiferromagnetic bcc Cr, black P (measured enthalpies usually start from red P or else from white P, which lies higher), H₂ molecules and orthorhombic S₈.", "No moments survive from a start with parallel spins.", "The band gap is indirect, from the zone-boundary point k = (0, 0, 1.5) to a point near k = (0.33, 0.33, 0.04). The least direct gap lies at a point near k = (0.33, 0.33, 0.46). Here k is in the reciprocal axes of the conventional cell.", "At its size, the gap in r²SCAN+rVV10 is typically 20 to 40% too narrow, by our tests, and can be under half the real one."]}, "run_times": {"relaxation_and_ground_state": ["The learned potential PET-OMat, first guess at the structure, which DFT may not use (4 atoms): 15 s on 4 vCPUs (Intel Xeon).", "r²SCAN+rVV10 single point, 2 runs (4 atoms): 15 s (180 k-points, spin-polarised) and 21 s (800 k-points) on 4 vCPUs (Intel Xeon).", "r²SCAN+rVV10 relaxation, 2 runs (4 atoms): 18 s (180 k-points, 8 steps) and 22 s (400 k-points, 3 steps) on 4 vCPUs (Intel Xeon).", "r²SCAN+rVV10 relaxation (4 atoms, 720 k-points, 2 steps): 10 s on 16 vCPUs (Intel Xeon).", "r²SCAN+rVV10 single point with band energies, 3 runs (4 atoms, 400 k-points): from 15 s (bands at 75 k-points) to 26 s (bands at 576 k-points) on 4 vCPUs (Intel Xeon), summing to 57 s.", "Together these used 13 vCPU-minutes."]}}